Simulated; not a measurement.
{"formula": "K2SrSnTe4", "space_group": "I-42m", "property": "spin–orbit splittings at the band edges", "method": {"name": "r²SCAN with spin–orbit coupling", "program": "dft", "known_error": "In our tests on 11 semiconductors with no atom heavier than tellurium, r²SCAN's split-off energies were typically 5% under the measured ones (in Carrier and Wei, arXiv:cond-mat/0403409), while its gaps are usually too narrow, and its spin splittings have had only one test against measurement (Sakano et al., arXiv:1205.3005)."}, "notes": ["The bands, and so the gap, were made self-consistent with spin–orbit coupling, with no atom moved.", "Coordinates of k are in the reciprocal axes of the conventional cell.", "The remaining notes are on the crystal's structure and ground state.", "Without spin–orbit coupling, a narrow gap in r²SCAN+rVV10 of a compound of Sb, Te, Hg or Tl can be too wide as well as too narrow."], "structure": {"cell": {"a": 8.447, "c": 8.022}, "sites": [["K", "4c", 0, 0.5, 0], ["Sr", "2a", 0, 0, 0], ["Sn", "2b", 0, 0, 0.5], ["Te", "8i", 0.1886, 0.1886, 0.2961]], "relaxed_in": "r²SCAN+rVV10", "starting_structure": "a calculated one, made by putting other elements into a structure from the Materials Project or the Crystallography Open Database and relaxing it with the learned potential PET-OMat"}, "values": {"r²SCAN_gap_without_the_coupling_eV": 1.22, "r²SCAN_gap_with_the_coupling_eV": 1.17, "valence_top_at": "near k = (0.96, 0, 0)", "conduction_bottom_at": "zone-boundary point k = (1, 0, 0)", "valence_split_off_energy_eV": 0.46, "valence_spin_splitting_meV": 18, "valence_spin_splitting_coefficient_α_eV_Å": 0.3, "conduction_spin_splitting_meV": 0, "conduction_spin_splitting_coefficient_α_eV_Å": "under 0.05"}, "ground_state": {"method": "r²SCAN+rVV10", "program": "dft", "energy_above_hull_meV_per_atom": 25, "magnetic_order": "none"}, "notes_on_the_results": {"notes": ["Without the coupling, the valence edge at the zone-boundary point k = (1, 0, 0) has three levels within 128 meV. With it, the second pair of levels there lies 73 meV lower than the first, and the third 510 meV lower. That fits one threefold level which the crystal field has split, with a split-off energy of 463 meV, though the levels' orbitals weren't examined.", "Without the coupling, the conduction edge isn't a threefold level that lies clear of the other bands, so it gets no split-off energy.", "Spins at the valence edge: the band's two branches lie 18 meV apart. The edge lies 0.031 Å⁻¹ from the zone-boundary point k = (1, 0, 0), where time reversal makes them meet, and 3.8 meV higher than the band there. Near that point they part by 2αk, with a linear coefficient α of 0.30 eV Å across [0 0 1] and next to nothing along it. The spins turn the opposite way to k as k goes round the point, in Dresselhaus's pattern. Their component along any one axis makes up at most 50% of their squared length, with each direction of k weighted by its splitting squared. Rashba's pattern makes up 0% of the spins' squared length, with the same weights.", "Spins at the conduction edge: the band's two branches lie within 1 meV of each other. Near the zone-boundary point k = (1, 0, 0) they have no splitting that is linear in k, or one with a coefficient under 0.05 eV Å. The fit gives about 0.014, which is too small to be resolved here."]}, "run_times": {"this_property": ["r²SCAN single point, 2 runs (8 atoms): 12 s (32 k-points) and 23 s (192 k-points) on 4 vCPUs (Intel Xeon).", "r²SCAN single point with band energies, 2 runs (8 atoms, 32 k-points): 11 s (bands at 3 k-points) and 21 s (bands at 37 k-points) on 4 vCPUs (Intel Xeon).", "r²SCAN+SOC single point with band energies (8 atoms, 32 k-points, with a search for the band edges over many further k-points): 36 s on 16 vCPUs (Intel Xeon).", "Together these used 14 vCPU-minutes."]}}